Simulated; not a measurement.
{"formula": "Mg5Pd2Ag", "space_group": "Pbam", "property": "orbital make-up of the electronic states", "method": {"name": "r²SCAN, with Löwdin's projections of the states", "program": "our DFT code", "known_error": "In our tests on 61 crystals, our DFT code and VASP agreed within 0.05 eV on a centre and 1 point on a share nine times in ten, but another choice of orbitals often changes a share by 10 to 60% of itself, and typically moves a centre by 0.1 eV, or by 0.3 for an early metal's d and 0.7 for a metal's p."}, "notes": ["Our DFT code projects the states on free atoms' orbitals, made orthogonal by Löwdin's method, and our own script averages over energy, so counts and shares are approximate.", "A shell's centre is the mean energy of the middle 80% of its filled states, over all its element's atoms, and its marks are the means around their 10% and 90% points. Its count includes its share of the bonds, so a formally empty shell has one too.", "Energies are from the Fermi level, and states are counted down to −12 eV. A shell may have gaps between its marks, so its centre is a mean and needn't be a level. Weight in a distant band can pull a mark far out, and the centre too.", "Densities of states are of both spins, and are converged to about 5%, except beside narrow peaks and in dips. Those at the Fermi level are averaged over about 0.1 eV, so beside a steep edge they take in its tail."], "caution": "Some of these results are doubtful; see the notes after them.", "structure": {"cell": {"a": 5.692, "b": 11.166, "c": 4.421}, "sites": [["Mg", "2a", 0, 0, 0], ["Mg", "4g", 0.1009, 0.2626, 0], ["Mg", "4h", 0.187, 0.6123, 0.5], ["Pd", "4h", 0.1734, 0.8638, 0.5], ["Ag", "2c", 0, 0.5, 0]], "relaxed_in": "r²SCAN", "starting_structure": "a calculated one from the Alexandria database"}, "values": {"filled_shells": {"Pd 4d": {"electrons_per_atom": 9.7, "centre_eV": -3.06, "lower_mark_eV": -3.9, "upper_mark_eV": -2.1}, "Ag 4d": {"electrons_per_atom": 9.9, "centre_eV": -5.68, "lower_mark_eV": -5.9, "upper_mark_eV": -4.9}}, "states_at_the_fermi_level_per_eV_per_atom": 0.32, "mean_states_per_eV_per_atom_in_ranges_from_the_fermi_level": {"−1.5 to 0 eV": 0.35, "−0.3 to 0 eV": 0.32, "0 to 0.3 eV": 0.31, "0 to 1.5 eV": 0.28}, "shares_at_the_fermi_level_percent": {"Pd 4d": 10, "Ag 4d": 1, "the rest": 89}, "states_at_the_fermi_level_per_eV_per_atom_of_its_element": {"Pd 4d": 0.13, "Ag 4d": 0.031}}, "ground_state": {"method": "r²SCAN", "program": "our DFT code", "energy_above_hull_meV_per_atom": 41, "magnetic_order": "none"}, "notes_on_the_results": {"notes": ["Within 1.5 eV of the Fermi level the density of states, per eV and atom and averaged over about 0.1 eV, is highest (0.43) at −0.80 eV. Within 1.5 eV of the Fermi level it is lowest (0.24) at +1.25 eV.", "The rest of the states lies in shells that aren't named, such as most elements' outer s, or in no orbital, as between the atoms. At the Fermi level it is so large that the named shells are a poor description. Most metals' empty p shells aren't projected on, so their neighbours' counts and shares take in part of that weight."]}, "run_times": {"this_property": ["Our DFT code, r²SCAN single point with density of states (16 atoms, 192 k-points, 1,080-point k-mesh for the density of states): 73 s on 16 vCPUs (Intel Xeon)."]}}